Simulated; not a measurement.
{"property": "formation energy and charge levels of a defect in a 2D semiconductor or insulator", "host": "monolayer PtSe₂ (1T)", "formula": "PtSe2", "defect": "Cd on a site of Pt", "symbol": "Cd_Pt", "series": ["Atoms on a site of Pt, in monolayer PtSe₂, with what is put in changing", "Monolayers with Cd on the site of a cation, with the host changing"], "method": "Plane-wave PAW DFT in our DFT code, on a free-standing monolayer that repeats only in its plane, with no symmetry and no vibrations. r²SCAN+rVV10 made 67 rough relaxations in a cell of 36 sites at one k-point, from different sites, remade bonds, random moves and net spins, and from the lowest neutral shapes among 120 relaxations in a learned potential. The search had no starts from the learned potential PET-MAD. In 3,051 other cases its starts gave a neutral form over 0.1 eV (4% of a typical gap) below the other first starts' in 1.0%, and such a form of another defect in 2.4%. That test covered only neutral states. r²SCAN+rVV10 relaxed the lowest few at each charge in the main cell of 75 sites at Γ, and HSE06, which has no dispersion here, relaxed the lowest few of those, and each charge's shape at the next. r²SCAN+rVV10 also tried HSE06's lowest. rev-vdW-DF2 relaxed only r²SCAN+rVV10's lowest, or failing that HSE06's. Each of these three functionals has its own lattice, which is held. Forces were brought under 0.025 eV/Å. The charges from −2 to +2 were tried. The screened hybrid is a single point on HSE06's structure. It is r²SCAN with a share of exact exchange that follows the sheet's calculated screening, from 6% at short range to 100% at long range. Spin–orbit coupling is only in the values that name it, which are single points with any moment along the normal. Each listed charge's lowest state in the main cell was tested by our DFT code's search for lower electronic states. A charged cell is corrected to a lone defect by our own form of the dielectric-slab correction (after Komsa and others, Phys. Rev. X 4, 031044), with r²SCAN+rVV10's static polarisabilities and the far atoms' potentials.", "lab_check_and_known_error": "This kind missed its lab check for levels, sites and ionisation energies, and passed it for the type of doping. The levels were measured by tunnelling in Mo and W dichalcogenides on substrates, while these sheets are free, and are themselves uncertain by 0.1 to 0.35 eV. With spin–orbit shifts added, HSE06's one-electron levels missed 21 measured depths by 0.30 eV on average (14% of the gap, against a mark of 10%), mostly by being shallower, and ordered 87% of clearly different pairs rightly. Its charge transition levels missed 12 by 0.29 eV (15%), the screened hybrid's by 0.27 (14%), and both ordered only 55% rightly. HSE06 had the measured type of doping in 24 of 26 cases, and the site, shape or spin in 10 of 14, some of them measured on thicker crystals, and two hosts' ionisation energies missed by 3% on average. Before doubtful measurements were set aside those were 25 of 29, 10 of 15 and, for three hosts, 6%. No formation energy was checked against a measurement. In r²SCAN+rVV10, and mostly in Mo and W dichalcogenides, a cell about twice as large moved formation energies and levels by 0.02 eV on average (under 1% of the mean energy or gap), though a shallow carrier's can move by 0.2. In that functional VASP repeated 49 formation energies to 0.02 eV on average (0.7% of their mean size), and 99 levels to under 0.01 eV (0.3% of the gap). In 59 cases from across this kind, a search with three times the starts found an HSE06 state that was over 0.1 eV lower (4% of a typical gap) at 10 of 195 charges, by up to 0.85 eV, though at none in a Mo or W dichalcogenide.", "definitions": "A defect counts as named while its guests stay near their sites and no other atom leaves its own by most of a bond. Other defects of the same atoms, such as swaps, weren't searched in full. Charge transition levels are thermodynamic, between the lowest shapes and spins found at each charge, and include the weakly screened energy of charging a sheet in vacuum. Of the band gaps, only the screened hybrid's and G₀W₀'s have that energy too, so a level just beyond another method's edge (a negative depth) can be inside a free sheet's gap. The screened hybrid's depths can be a few tenths of an eV too large, as its gap is mostly wider than G₀W₀'s and lacks spin–orbit coupling. A substrate or a dielectric would narrow the gap, and make donors and acceptors shallower. A carrier spreads over the cell if its mean weight on the outer half of the atoms is over 60% of that on all. A charge that is only such a carrier isn't counted, and a method that doesn't hold a charge has no value for its levels. A defect that is positive at mid-gap acts as a donor, and one that is negative as an acceptor, while a neutral one may still be a deep trap. There two charges are given where a level lies within 0.1 eV, and a neutral defect's spread carrier counts as given up. The screening length is 2π times the in-plane polarisability. One-electron levels are Kohn–Sham eigenvalues above that method's valence band, aligned by the far atoms with no charge correction. They're among the ten bands on either side of the last filled one, less those that spread over the cell. Without spin or spin–orbit coupling each holds two electrons. HSE06's solid reservoirs have r²SCAN+rVV10's cells, which are scaled to its own minimum unless they hold layers, chains or molecules. In a limit that is rich in one of the host's elements, the monolayer sets the other's, and no further compound is considered. A method in which the monolayer is unstable against its elements has no such limits. Heights count from the bent sheet, and nearest atoms are in Å from the defect's middle, with z along the normal. Moments are Hirshfeld's. A small v is a vacancy.", "notes": ["HSE06 suits metals poorly, so its formation energies that rest on metallic Pt are less sure, though the levels don't rest on that. In HSE06, r²SCAN+rVV10 and rev-vdW-DF2 that metal has a cohesion of about 4.9, 6.1 and 5.9 eV an atom.", "Cd_Pt(+2) fits the model of its charge poorly, so its correction is less sure.", "Cd_Pt(+1) is counted, in r²SCAN+rVV10 and the runs that start from it, with another shape. There: One Cd lies on a site of Pt, with 6 Se at 2.68 (×3), 2.69, 2.93 and 2.96 Å.", "In the screened hybrid the charge +2 is stable over less than 0.15 eV, which is within the method's error."], "host_values": {"lattice_constants_Å": {"HSE06": [3.692], "r²SCAN+rVV10": [3.684], "rev-vdW-DF2": [3.719]}, "bonds_in_HSE06_Å": {"Pt–Se": [2.5]}, "band_gap_eV": {"HSE06": 1.98, "screened hybrid": 2.47, "r²SCAN+rVV10": 1.57, "rev-vdW-DF2": 1.3, "r²SCAN+rVV10 with spin–orbit coupling": 1.4, "G₀W₀ from r²SCAN, on HSE06's structure": 2.35}, "valence_band_from_the_vacuum_eV": {"HSE06": -6.13, "screened hybrid": -6.44, "r²SCAN+rVV10": -5.95, "rev-vdW-DF2": -5.86, "r²SCAN+rVV10 with spin–orbit coupling": -5.75}, "static_screening_length_in_r²SCAN+rVV10_Å": 45.9, "formation_energy_eV_per_formula_unit": {"HSE06": -1.55, "r²SCAN+rVV10": -1.06, "rev-vdW-DF2": -0.88}}, "formation_energy_when_neutral_eV": {"from hcp Cd and fcc Pt": {"HSE06": 2.16, "r²SCAN+rVV10": 1.63, "rev-vdW-DF2": 1.56}, "on the two limits": "They are lower bounds, since a guest's own compounds with the host's elements may form first, which can raise them by several eV.", "Pt-rich, with Cd from hcp Cd": {"HSE06": 2.16, "r²SCAN+rVV10": 1.63, "rev-vdW-DF2": 1.56}, "Se-rich, with Cd from hcp Cd": {"HSE06": 0.61, "r²SCAN+rVV10": 0.57, "rev-vdW-DF2": 0.68}}, "charge_with_the_Fermi_level_at_mid_gap": {"HSE06": "0 or -1", "screened hybrid": "0 or -1", "r²SCAN+rVV10": "0 or -1", "rev-vdW-DF2": "0 or -1"}, "charges_stable_within_the_gap": {"HSE06": [1, 0, -1, -2], "screened hybrid": [2, 1, 0, -1, -2]}, "charge_transition_levels": [{"transition": "(+2/+1)", "caution": "Some of these results are doubtful; see the notes after them.", "from_the_vacuum_eV": {"HSE06": -6.37, "screened hybrid": -6.42, "r²SCAN+rVV10": -6.45, "rev-vdW-DF2": -6.45, "r²SCAN+rVV10 with spin–orbit coupling": -6.62}, "above_the_valence_band_eV": {"HSE06": -0.24, "screened hybrid": 0.02, "r²SCAN+rVV10": -0.5, "rev-vdW-DF2": -0.59, "r²SCAN+rVV10 with spin–orbit coupling": -0.87}, "below_the_conduction_band_eV": {"HSE06": 2.21, "screened hybrid": 2.45, "r²SCAN+rVV10": 2.07, "rev-vdW-DF2": 1.9, "r²SCAN+rVV10 with spin–orbit coupling": 2.27}, "notes_on_the_results": {"caution": ["At the charge +1, r²SCAN+rVV10 has another shape or spin than HSE06, and rev-vdW-DF2 starts from that."]}}, {"transition": "(+1/0)", "caution": "Some of these results are doubtful; see the notes after them.", "from_the_vacuum_eV": {"HSE06": -5.95, "screened hybrid": -6.15, "r²SCAN+rVV10": -6.17, "rev-vdW-DF2": -6.05, "r²SCAN+rVV10 with spin–orbit coupling": -6.04}, "above_the_valence_band_eV": {"HSE06": 0.18, "screened hybrid": 0.29, "r²SCAN+rVV10": -0.22, "rev-vdW-DF2": -0.19, "r²SCAN+rVV10 with spin–orbit coupling": -0.29}, "below_the_conduction_band_eV": {"HSE06": 1.79, "screened hybrid": 2.19, "r²SCAN+rVV10": 1.79, "rev-vdW-DF2": 1.49, "r²SCAN+rVV10 with spin–orbit coupling": 1.68}, "notes_on_the_results": {"caution": ["At the charge +1, r²SCAN+rVV10 has another shape or spin than HSE06, and rev-vdW-DF2 starts from that."]}}, {"transition": "(0/-1)", "from_the_vacuum_eV": {"HSE06": -5.21, "screened hybrid": -5.25, "r²SCAN+rVV10": -5.21, "rev-vdW-DF2": -5.19, "r²SCAN+rVV10 with spin–orbit coupling": -5.17}, "above_the_valence_band_eV": {"HSE06": 0.93, "screened hybrid": 1.19, "r²SCAN+rVV10": 0.74, "rev-vdW-DF2": 0.67, "r²SCAN+rVV10 with spin–orbit coupling": 0.58}, "below_the_conduction_band_eV": {"HSE06": 1.05, "screened hybrid": 1.28, "r²SCAN+rVV10": 0.83, "rev-vdW-DF2": 0.63, "r²SCAN+rVV10 with spin–orbit coupling": 0.81}}, {"transition": "(-1/-2)", "from_the_vacuum_eV": {"HSE06": -4.5, "screened hybrid": -4.45, "r²SCAN+rVV10": -4.38, "rev-vdW-DF2": -4.37, "r²SCAN+rVV10 with spin–orbit coupling": -4.37}, "above_the_valence_band_eV": {"HSE06": 1.63, "screened hybrid": 1.99, "r²SCAN+rVV10": 1.57, "rev-vdW-DF2": 1.5, "r²SCAN+rVV10 with spin–orbit coupling": 1.39}, "below_the_conduction_band_eV": {"HSE06": 0.35, "screened hybrid": 0.48, "r²SCAN+rVV10": 0.0, "rev-vdW-DF2": -0.19, "r²SCAN+rVV10 with spin–orbit coupling": 0.01}}], "agreement_of_the_methods": "HSE06, r²SCAN+rVV10 and rev-vdW-DF2 agree on the sign of the formation energy from the elements, and span 0.60 eV, or 28% of the largest. HSE06, screened hybrid, r²SCAN+rVV10 and rev-vdW-DF2 agree on its charge at mid-gap, though a level lies close to there. From the vacuum, the 4 functionals' (+2/+1) levels span 0.08 eV, or 4% of HSE06's gap. From the vacuum, the 4 functionals' (+1/0) levels span 0.22 eV, or 11% of HSE06's gap. From the vacuum, the 4 functionals' (0/-1) levels span 0.06 eV, or 3% of HSE06's gap. From the vacuum, the 4 functionals' (-1/-2) levels span 0.13 eV, or 7% of HSE06's gap.", "states": [{"charge": 2, "method": "HSE06", "net_spin_μB": 0, "structure": "One Se lies 1.29 Å along the normal and 0.19 Å sideways from a site of Pt, with 2 Se at 2.39 Å and 1 Cd at 2.81 Å. From it, that site's other neighbours are 3 Se at 3.83 (×2) and 3.94 Å. One Cd lies 1.52 Å along the normal and 0.05 Å sideways from a site of Pt, with 4 Se at 2.59 (×3) and 2.81 Å. A site of Se is empty, and around it Pt–Pt is 3.81 Å, against 3.69 Å in the perfect sheet. Those two sites are 2.49 Å apart.", "Bader_charges_e": ["Se -0.09", "Cd +0.77"], "one_electron_levels_in_the_gap_eV": {"HSE06": ["0.92: empty, 63% on Se, 37% on Pt", "1.50: empty, 57% on Se, 42% on Pt", "1.79: empty, 68% on Se, 30% on Pt"], "r²SCAN+rVV10 with spin–orbit coupling": ["0.38 (×2): empty", "0.88 (×2): empty", "1.15 (×2): empty", "1.33 (×2): empty"]}, "charge_correction_eV": 2.91, "nearest_atoms": ["Se -0.35 0.20 1.19", "Cd -0.47 0.27 -1.62", "Se -0.55 2.58 1.40", "Se -2.51 -0.81 1.40", "Se 1.75 1.60 -1.69", "Se -0.51 -2.32 -1.69", "Se -2.72 1.57 -1.64", "Pt 1.35 -2.98 -0.17", "Pt 3.25 0.32 -0.18", "Se 3.20 -1.85 -1.41", "Se 4.95 -0.77 1.26", "Se 3.14 -3.90 1.26", "Se 3.19 2.36 1.23", "Se -0.45 -3.95 1.23", "Pt 1.35 3.48 -0.05", "Pt -2.33 -2.91 -0.05", "Pt -4.21 0.31 -0.07", "Pt -2.37 3.49 -0.07"], "next_states_found": [{"higher_by_eV": {"HSE06": 1.0}, "net_spin_μB": 4, "structure": "One Cd lies on a site of Pt, with 6 Se at 2.75 Å."}]}, {"charge": 1, "method": "HSE06", "net_spin_μB": 1, "structure": "One Se lies 1.32 Å along the normal and 0.18 Å sideways from a site of Pt, with 2 Se at 2.40 Å and 1 Cd at 2.80 Å. From it, that site's other neighbours are 3 Se at 3.84 (×2) and 3.95 Å. One Cd lies 1.47 Å along the normal from a site of Pt, with 4 Se at 2.58 (×2), 2.60 and 2.80 Å. A site of Se is empty, and around it Pt–Pt is 3.74 Å, against 3.69 Å in the perfect sheet. Those two sites are 2.50 Å apart.", "largest_moments_μB": ["Pt 0.18", "Pt 0.18", "Se 0.17", "Se 0.17"], "Bader_charges_e": ["Se -0.07", "Cd +0.76"], "one_electron_levels_in_the_gap_eV": {"HSE06": ["0.57: up, filled, 65% on Se, 34% on Pt", "1.32: up, empty, 57% on Se, 42% on Pt", "1.79: up, empty, 68% on Se, 31% on Pt", "1.26: down, empty, 61% on Se, 39% on Pt", "1.81: down, empty, 67% on Se, 31% on Pt", "1.84: down, empty, 57% on Se, 43% on Pt"], "r²SCAN+rVV10 with spin–orbit coupling": ["0.10: empty", "0.14 (×2): empty"]}, "charge_correction_eV": 0.74, "nearest_atoms": ["Se -0.35 0.20 1.22", "Cd -0.48 0.28 -1.58", "Se -0.55 2.58 1.40", "Se -2.51 -0.82 1.40", "Se 1.74 1.59 -1.69", "Se -0.51 -2.30 -1.69", "Se -2.73 1.57 -1.62", "Pt 3.24 0.29 -0.20", "Pt 1.37 -2.95 -0.20", "Se 3.21 -1.85 -1.43", "Se 3.18 2.34 1.22", "Se -0.44 -3.92 1.22", "Se 3.15 -3.90 1.22", "Se 4.96 -0.78 1.22", "Pt 1.34 3.47 -0.05", "Pt -2.33 -2.90 -0.05", "Pt -2.38 3.49 -0.06", "Pt -4.21 0.31 -0.06"], "next_states_found": [{"higher_by_eV": {"HSE06": 0.39}, "net_spin_μB": 1, "structure": "One Cd lies 0.83 Å along the normal from a site of Pt, with 6 Se at 2.61, 2.65 (×2), 3.06 and 3.08 (×2) Å."}, {"higher_by_eV": {"HSE06": 0.41}, "net_spin_μB": 3, "structure": "One Cd lies on a site of Pt, with 6 Se at 2.67 (×2), 2.69 (×2) and 2.84 (×2) Å."}]}, {"charge": 0, "method": "HSE06", "net_spin_μB": 2, "structure": "One Cd lies 0.79 Å along the normal from a site of Pt, with 6 Se at 2.63 (×3) and 3.03 (×3) Å.", "largest_moments_μB": ["Se 0.46", "Se 0.46", "Se 0.46"], "Bader_charges_e": ["Cd +0.77"], "one_electron_levels_in_the_gap_eV": {"HSE06": ["0.85 (×2): down, empty, 82% on Se, 15% on Pt"], "r²SCAN+rVV10 with spin–orbit coupling": ["0.07: filled", "0.24: empty", "0.35: empty"]}, "nearest_atoms": ["Cd 0.00 0.00 -0.93", "Se -1.89 -1.09 1.16", "Se 0.00 2.18 1.17", "Se 1.89 -1.09 1.16", "Se 2.19 1.27 -1.66", "Se 0.00 -2.53 -1.66", "Se -2.19 1.27 -1.66", "Pt -1.85 3.20 -0.11", "Pt 1.85 -3.21 -0.11", "Pt 3.70 0.01 -0.11", "Pt 1.86 3.20 -0.11", "Pt -1.84 -3.21 -0.11", "Pt -3.70 0.01 -0.11"], "next_states_found": [{"higher_by_eV": {"HSE06": 0.1}, "net_spin_μB": 0, "structure": "One Cd lies 0.79 Å along the normal and 0.08 Å sideways from a site of Pt, with 5 Se at 2.63 (×3), 2.90 and 2.96 Å. From it, that site's other neighbours are 1 Se at 3.31 Å. Its moments are opposed (a broken-symmetry state), so this isn't a true gap between multiplets."}, {"higher_by_eV": {"HSE06": 0.58}, "net_spin_μB": 0, "structure": "One Se lies 1.33 Å along the normal and 0.21 Å sideways from a site of Pt, with 2 Se at 2.40 Å and 1 Cd at 2.78 Å. From it, that site's other neighbours are 3 Se at 3.83 (×2) and 3.97 Å. One Cd lies 1.45 Å along the normal from a site of Pt, with 4 Se at 2.57 (×2), 2.60 and 2.78 Å. A site of Se is empty, and around it Pt–Pt is 3.69 Å, against 3.69 Å in the perfect sheet. Those two sites are 2.49 Å apart."}]}, {"charge": -1, "method": "HSE06", "net_spin_μB": 1, "structure": "One Cd lies on a site of Pt, with 6 Se at 2.69 (×4) and 2.80 (×2) Å.", "largest_moments_μB": ["Se 0.21", "Se 0.21", "Se 0.20", "Se 0.20"], "Bader_charges_e": ["Cd +0.79"], "one_electron_levels_in_the_gap_eV": {"HSE06": ["0.17: up, filled, 84% on Se, 11% on Pt, 5% on Cd", "0.22: up, filled, 84% on Se, 13% on Pt", "0.20: down, filled, 84% on Se, 13% on Pt", "0.29 (×2): down, filled, 84% on Se, 12% on Pt", "0.73: down, empty, 83% on Se, 11% on Pt, 6% on Cd"], "r²SCAN+rVV10 with spin–orbit coupling": ["0.03: filled", "0.10: filled", "0.19 (×2): filled", "0.25: filled", "0.31: empty"]}, "charge_correction_eV": 0.76, "nearest_atoms": ["Cd 0.00 0.00 0.01", "Se -0.01 -2.32 -1.36", "Se -2.01 1.15 -1.36", "Se 0.01 2.32 1.37", "Se 2.01 -1.15 1.37", "Se 2.09 1.20 -1.44", "Se -2.08 -1.21 1.45", "Pt -3.72 0.00 0.01", "Pt 3.73 0.00 0.00", "Pt 1.87 3.23 -0.01", "Pt -1.86 -3.23 0.01", "Pt -1.86 3.23 0.00", "Pt 1.87 -3.24 0.00"]}, {"charge": -2, "method": "HSE06", "net_spin_μB": 0, "structure": "One Cd lies on a site of Pt, with 6 Se at 2.76 Å.", "Bader_charges_e": ["Cd +0.83"], "one_electron_levels_in_the_gap_eV": {"HSE06": ["0.37 (×2): filled, 82% on Se, 15% on Pt", "0.43 (×2): filled, 84% on Se, 11% on Pt, 5% on Cd"], "r²SCAN+rVV10 with spin–orbit coupling": ["0.21 (×2): filled", "0.32 (×2): filled", "0.36 (×2): filled", "0.40 (×2): filled"]}, "charge_correction_eV": 3.06, "nearest_atoms": ["Cd 0.00 0.00 0.00", "Se 2.06 1.19 -1.41", "Se -2.06 -1.19 1.41", "Se 0.00 -2.37 -1.41", "Se 0.00 2.38 1.41", "Se 2.06 -1.19 1.41", "Se -2.06 1.19 -1.41", "Pt 1.86 -3.23 0.00", "Pt -1.86 -3.23 0.00", "Pt -1.87 3.23 0.00", "Pt 3.73 0.00 0.00", "Pt 1.87 3.23 0.00", "Pt -3.73 0.00 0.00"]}], "lowest_neutral_shapes_of_the_search": [{"method": "r²SCAN+rVV10, roughly, in the small cell", "above_the_lowest_eV": 0.0, "net_spin_μB": 2, "structure": "One Cd lies 0.10 Å along the normal from a site of Pt, with 6 Se at 2.70 (×2), 2.71, 2.73, 2.81 and 2.89 Å."}, {"method": "r²SCAN+rVV10, roughly, in the small cell", "above_the_lowest_eV": 1.05, "net_spin_μB": 0, "structure": "One Se lies 1.36 Å along the normal and 0.23 Å sideways from a site of Pt, with 2 Se at 2.44 Å and 1 Cd at 2.76 Å. From it, that site's other neighbours are 3 Se at 3.84 (×2) and 4.01 Å. One Cd lies 1.40 Å along the normal from a site of Pt, with 4 Se at 2.56 (×2), 2.59 and 2.76 Å. A site of Se is empty, and around it Pt–Pt is 3.67 Å, against 3.68 Å in the perfect sheet. Those two sites are 2.51 Å apart."}], "run_times": ["r²SCAN+rVV10 single point in our DFT code (36 atoms): 16 s on 4 vCPUs (AMD EPYC).", "r²SCAN+rVV10 rough relaxations of the search, up to eight in turn, in our DFT code, 16 runs (36 atoms): 59 to 1,160 s each on 4 vCPUs (AMD EPYC 9755).", "relaxations with a learned potential, and not DFT (36 atoms): 9 s on one shared H100.", "r²SCAN+rVV10 single point in our DFT code, 7 runs (75 atoms): 33 to 196 s each on 16 vCPUs (AMD EPYC, AMD EPYC 9755).", "r²SCAN+rVV10 relaxation in our DFT code, 11 runs (75 atoms): 99 to 526 s each on 16 vCPUs (AMD EPYC 9755, Intel Xeon 6975P-C).", "HSE06 single point in our DFT code (75 atoms): 15 s on one H200.", "HSE06 relaxation in our DFT code, 16 runs (75 atoms): 11 to 37 s each on one H100.", "HSE06 search for a lower electronic state in our DFT code, 5 runs (75 atoms): 26 to 35 s each on one H100.", "r²SCAN+rVV10 search for a lower electronic state in our DFT code, 7 runs (75 atoms): 315 to 2,880 s each on 16 vCPUs (AMD EPYC 9755, Intel Xeon 6975P-C).", "screened hybrid single point in our DFT code (75 atoms): 23 s on one H200.", "screened hybrid single point with a search for a lower electronic state in our DFT code, 5 runs (75 atoms): 44 to 96 s each on one H100.", "rev-vdW-DF2 single point in our DFT code (75 atoms): 21 s on 16 vCPUs (AMD EPYC).", "rev-vdW-DF2 relaxation with a search for a lower electronic state in our DFT code, 5 runs (75 atoms): 76 to 281 s each on 16 vCPUs (AMD EPYC 9755).", "r²SCAN+rVV10 spin–orbit single point in our DFT code (75 atoms): 12 s on one H100.", "r²SCAN+rVV10 spin–orbit single point with a search for a lower electronic state in our DFT code, 5 runs (75 atoms): 19 to 143 s each on one H100."]}